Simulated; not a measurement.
{"formula": "BaAu2SnSe3S", "space_group": "P1", "property": "Mössbauer parameters", "of": {"nucleus": "119Sn"}, "method": {"name": "r²SCAN+rVV10", "program": "dft", "known_error": "In our tests its isomer shifts missed 27 measured ones by 0.12 mm/s on average, and its splittings were typically a quarter off, and too large for tin(II)."}, "notes": ["The parameters are for atoms at rest. Velocities are for the γ ray of 23.87 keV. The splitting has the sign of eQVzz, for the excited level's tabulated quadrupole moment Q of −132 mb (Stone, IAEA, INDC(NDS)-0833, 2021).", "The isomer shift is against CaSnO₃ or SnO₂, from the density at the nucleus by a straight line that is fitted to the measured shifts of 27 sites. How well it ranks similar crystals hasn't been tested.", "Spin–orbit coupling is left out, which can move the gradients at and beside Au and Sn. In our tests it moved some heavy elements' by next to nothing, and Bi's in Bi₂Se₃ by over half."], "caution": "The crystal's structure or ground state is in some doubt; see the notes after the results.", "structure": {"cell": {"a": 6.632, "b": 6.685, "c": 6.706, "alpha": 103.27, "beta": 119.15, "gamma": 106.07}, "sites": [["Ba", "1a", 0, 0, 0], ["Au", "1a", 0.4979, 0.6773, 0.1761], ["Au", "1a", 0.5022, 0.3133, 0.837], ["Sn", "1a", 0.9932, 0.4906, 0.4942], ["Se", "1a", 0.0248, 0.4917, 0.8902], ["Se", "1a", 0.3996, 0.4912, 0.5414], ["Se", "1a", 0.9714, 0.8594, 0.4651], ["S", "1a", 0.6154, 0.1457, 0.1185]], "relaxed_in": "r²SCAN+rVV10", "starting_structure": "a calculated one from the Open Quantum Materials Database"}, "values": {"sites": {"Sn": {"isomer_shift_mm_per_s": 1.65, "quadrupole_splitting_mm_per_s": -0.14, "Vzz_1e21_V_per_m2": 1.54, "asymmetry": 0.77, "Vzz_axis": "at 67° to its shortest bond (to S)"}}}, "ground_state": {"method": "r²SCAN+rVV10", "program": "dft", "energy_above_hull_meV_per_atom": 27, "magnetic_order": "none"}, "notes_on_the_results": {"notes": ["By Löwdin's projections, Sn's valence shell holds 1.26 s and 2.04 p electrons, of which the p orbital along the axis of Vzz holds 0.68 electrons, and the two across it 0.68 each on average. These counts move charge from anions to cations, so they compare only between sites with like neighbours, and to about 0.03 electron. In our tests an imbalance of under 0.2 electron followed the gradient poorly. In a few test crystals an s electron was worth about +3.6 mm/s of shift, and a p electron −0.4.", "The remaining notes are on the crystal's structure and ground state.", "At its size, the gap in r²SCAN+rVV10 is typically 20 to 40% too narrow, by our tests, and can be under half the real one."]}, "run_times": {"this_property": ["r²SCAN+rVV10 single point with electric field gradients (8 atoms, 6×6×6 k-mesh): 23 s on 16 vCPUs (AMD EPYC).", "r²SCAN+rVV10 single point (8 atoms, 6×6×6 k-mesh): 23 s on 16 vCPUs (AMD EPYC).", "Together these used 12 vCPU-minutes."]}}